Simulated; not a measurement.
{"material": "amorphous Si₆₇La₂₈Al₅ oxynitride with 19% N", "nominal_atomic_percent": {"Al": 1.87, "La": 10.46, "N": 11.9, "O": 50.73, "Si": 25.04}, "how_its_cells_were_made": "The learned potential PET-MAD-S 1.6 cooled 6 melts of about 99 atoms (starting temperature 3800 to 4100 K) at 84 to 90 K/ps, with its pressure corrected to DFT's, to 45% of their starting temperature, and then to 300 K in a few ps. VASP, in r²SCAN+rVV10 without spin, then relaxed each glass's atoms and volume at 0 K. Springs kept the hot anions from pairing. So fast a quench leaves more disorder than a real glass has, and the composition may really crystallise or unmix.", "cell": "Number 4 of 6. One cell's values scatter about the glass's.", "atoms_in_the_cell": {"Al": 2, "La": 10, "N": 12, "O": 50, "Si": 25}, "structure": {"method": "A learned potential's quench, last relaxed in r²SCAN+rVV10 by our DFT code.", "cubic_cell_side_angstrom": 11.283, "positions_angstrom": {"Al": [[0.41, 10.35, 4.55], [7.15, 7.45, 3.41]], "La": [[1.77, 1.58, 2.97], [9.31, 3.57, 6.28], [8.84, 8.1, 5.95], [0.01, 4.77, 2.26], [7.45, 5.88, 8.96], [7.21, 11.2, 7.76], [3.75, 0.89, 11.0], [3.62, 0.2, 6.52], [0.44, 6.25, 7.84], [3.57, 6.43, 4.31]], "N": [[5.87, 10.46, 9.78], [4.86, 8.33, 5.48], [8.59, 9.99, 9.98], [1.57, 4.42, 9.08], [1.89, 5.0, 0.73], [7.0, 9.3, 3.78], [10.79, 8.86, 10.32], [8.13, 4.08, 10.33], [11.24, 0.05, 3.11], [8.41, 7.2, 10.76], [10.78, 0.2, 0.21], [0.29, 0.19, 6.12]], "O": [[6.93, 0.52, 2.54], [6.92, 8.62, 7.4], [9.81, 4.6, 8.38], [3.44, 10.83, 8.78], [0.68, 2.52, 7.44], [5.59, 6.41, 7.34], [11.15, 8.67, 4.92], [8.44, 7.59, 2.27], [4.47, 8.48, 8.31], [9.22, 10.25, 6.83], [5.7, 6.84, 2.66], [10.59, 6.23, 5.71], [2.3, 1.76, 5.36], [5.03, 2.41, 10.0], [1.75, 7.0, 6.01], [4.24, 4.95, 2.11], [2.08, 3.97, 3.09], [0.96, 6.69, 10.16], [11.14, 2.8, 4.99], [2.18, 10.16, 4.24], [10.24, 2.4, 10.03], [5.88, 10.76, 5.95], [9.26, 1.47, 7.18], [3.02, 11.15, 1.85], [9.0, 10.27, 2.0], [1.68, 8.28, 0.74], [7.22, 4.49, 6.76], [7.46, 0.75, 0.01], [0.38, 2.52, 1.16], [1.43, 1.81, 10.07], [5.0, 4.14, 7.99], [7.64, 6.66, 4.84], [8.73, 5.2, 1.42], [1.01, 6.54, 3.56], [10.67, 7.0, 1.03], [4.75, 4.85, 5.36], [7.12, 3.03, 1.45], [10.76, 11.17, 8.77], [3.55, 8.64, 2.35], [3.72, 9.35, 10.86], [3.12, 2.27, 8.19], [9.23, 1.58, 1.89], [6.74, 9.69, 0.98], [4.19, 6.99, 0.45], [4.6, 10.56, 3.84], [6.27, 5.35, 0.42], [3.31, 2.59, 1.24], [9.39, 7.53, 8.35], [10.81, 4.72, 10.87], [5.42, 1.55, 7.45]], "Si": [[4.74, 2.62, 8.45], [4.43, 9.7, 9.39], [5.16, 6.06, 1.37], [0.38, 7.78, 11.25], [2.91, 4.09, 1.67], [0.78, 1.84, 5.93], [7.14, 10.45, 10.86], [0.49, 7.14, 4.95], [9.2, 8.32, 9.79], [7.56, 4.33, 0.58], [9.73, 3.92, 9.9], [1.16, 5.06, 10.56], [5.45, 8.03, 7.05], [10.15, 0.16, 1.9], [7.67, 1.5, 1.46], [5.65, 9.67, 4.76], [7.42, 10.21, 2.4], [10.28, 10.51, 10.19], [3.27, 10.11, 3.04], [3.3, 8.31, 0.75], [5.64, 4.89, 6.67], [8.98, 6.83, 1.0], [10.26, 0.14, 7.21], [1.67, 2.8, 8.72], [0.06, 1.76, 11.06]]}}, "density": {"method": "The volume that VASP's r²SCAN+rVV10 gave after the learned potential's quench.", "known_error": "It was 4% from the measured density (root mean square) in 45 oxide glasses and dense films.", "g_per_cm3": 3.6}, "thermal_conductivity": {"method": "Calculated by the harmonic theory of Allen and Feldman, in r²SCAN+rVV10 without spin, by our plane-wave PAW DFT code. That relaxed the cell's atoms again at its volume, to 0.003 eV/Å, and found its force constants by perturbation theory, at 500 eV and Γ. They were interpolated to 4×4×4 wavevectors, with the long-ranged forces of the Born charges. A mode's diffusivity sums its couplings to the others by the heat flux, and we gave that sum's delta function a Gaussian's standard deviation of 1.4 meV, which is four spacings of the lower half of the modes. The modes have Bose–Einstein statistics, and the structure is frozen at every temperature. Anharmonicity, the long free paths of sound waves, any electrons' heat and a film's interfaces are left out.", "known_error": "It usually reads low, and it failed its check on films. For about 55 bulk oxide glasses at room temperature, it gave a median 0.8 of the measured value, and 0.65 to 1.1 for eight in ten. About a quarter of those were measured as diffusivities, which we multiplied by our own heat capacities. For 19 oxide and nitride films the median was 0.8 too, but that range was 0.5 to 1.6, and it predicted the changes between one laboratory's films no better than assuming none. In–Zn and In–Ga–Zn oxides read 0.45 to 0.75, and no oxide of Hf or Zr could be checked. Other temperatures are nearly unchecked, and the cold values can be much lower still, as Si₃N₄'s was at 100 K.", "at_300_k_w_per_m_k": 0.67, "along_x_y_and_z_at_300_k_w_per_m_k": [0.683, 0.709, 0.619], "by_temperature_w_per_m_k": {"100 K": 0.321, "150 K": 0.451, "200 K": 0.546, "250 K": 0.617, "300 K": 0.67, "400 K": 0.744, "500 K": 0.79, "600 K": 0.82}}, "dielectric_response": {"method": "Perturbation theory in r²SCAN+rVV10 by our DFT code, on a shifted 2×2×2 mesh, with the ions' part from the harmonic modes at Γ. One soft mode can dominate that part in a cell.", "known_error": "These weren't themselves checked against measurements. In 356 oxide cells both constants were a median 2% above those of a method in VASP, whose static constant erred by about 25% against measured oxides. That one was 1.6 to 1.8 times too high for five of nine films with much La or Zr, and only 0.4 to 0.6 of the four highest measured constants, those of Nb₂O₅, SrTa₂O₆, LaLuO₃ and a bismuth borate.", "electronic_dielectric_constant": 2.98, "static_dielectric_constant": 8.95, "mean_born_charges_e": {"Al": 2.7, "La": 3.85, "N": -2.22, "O": -1.93, "Si": 3.17}}, "run_times": ["r²SCAN+rVV10 relaxation, perturbation theory with a field and Allen–Feldman sums in our DFT code (99 atoms): 554 s on 16 vCPUs (AMD EPYC)."]}